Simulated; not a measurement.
{"formula": "Bi2MoO4(TeO3)2", "space_group": "C2/c", "property": "electric field gradients and quadrupole couplings", "method": {"name": "r²SCAN+rVV10", "program": "dft", "known_error": "In our tests on 74 crystals, 83 quadrupole couplings of various elements lay typically 10% from the measured ones, and within 25% four times in five, though small ones can be far off."}, "notes": ["The gradients are for atoms at rest. Vzz is the tensor's principal value of largest size. A coupling is the size of eQVzz/h, for the isotope's tabulated quadrupole moment Q (Stone, IAEA, INDC(NDS)-0833, 2021, and for Bi arXiv:2503.19488). A site's number counts its element's sites in the structure's order. The gradients are calculated with harder PAW data than usual, which can change the gradients at elements other than Bi by about a tenth.", "Spin–orbit coupling is left out, which can move the gradients at and beside Bi and Te. In our tests it moved some heavy elements' by next to nothing, and Bi's in Bi₂Se₃ by over half.", "The remaining notes are on the crystal's structure and ground state.", "Without spin–orbit coupling, a wide gap in r²SCAN+rVV10 of an oxide of Bi is typically within about 10% of the measured edge of absorption.", "With spin–orbit coupling a gap in r²SCAN+rVV10 is usually too narrow, so it needn't be nearer the real one than the gap without."], "caution": "Some of these results are doubtful; see the notes after them.", "structure": {"cell": {"a": 12.523, "b": 5.622, "c": 12.154, "beta": 90.75}, "sites": [["Bi", "8f", 0.0914, 0.2431, 0.0467], ["Mo", "4e", 0, 0.8131, 0.25], ["Te", "8f", 0.193, 0.2672, 0.358], ["O", "8f", 0.0023, 0.0926, 0.8994], ["O", "8f", 0.0758, 0.3933, 0.4379], ["O", "8f", 0.1093, 0.3796, 0.7405], ["O", "8f", 0.1173, 0.1135, 0.2436], ["O", "8f", 0.2185, -0.0018, 0.4495]], "relaxed_in": "r²SCAN+rVV10", "starting_structure": "a guess, made by putting other elements into another crystal's structure, and relaxing or resizing it with learned potentials"}, "values": {"sites": {"Bi": {"Vzz_1e21_V_per_m2": -18.6, "asymmetry": 0.37, "Vzz_axis": "at 34° to its shortest bond (to O)", "isotope": "209Bi", "quadrupole_coupling_size_MHz": 190, "highest_NQR_line_MHz": 31.3}, "Mo": {"Vzz_1e21_V_per_m2": -10.1, "asymmetry": 0.66, "isotope": "95Mo", "quadrupole_coupling_size_MHz": 5.36, "highest_NQR_line_MHz": 1.5}, "Te": {"Vzz_1e21_V_per_m2": -49.4, "asymmetry": 0.08}, "O1": {"Vzz_1e21_V_per_m2": -7.03, "asymmetry": 0.43, "isotope": "17O", "quadrupole_coupling_size_MHz": 4.35, "highest_NQR_line_MHz": 1.26}, "O2": {"Vzz_1e21_V_per_m2": 10.3, "asymmetry": 0.82, "isotope": "17O", "quadrupole_coupling_size_MHz": 6.4, "highest_NQR_line_MHz": 1.74}, "O3": {"Vzz_1e21_V_per_m2": 1.63, "asymmetry": 0.89, "isotope": "17O", "quadrupole_coupling_size_MHz": 1.01, "highest_NQR_line_MHz": 0.271}, "O4": {"Vzz_1e21_V_per_m2": 11.0, "asymmetry": 0.31, "isotope": "17O", "quadrupole_coupling_size_MHz": 6.82, "highest_NQR_line_MHz": 2.01}, "O5": {"Vzz_1e21_V_per_m2": 10.5, "asymmetry": 0.15, "isotope": "17O", "quadrupole_coupling_size_MHz": 6.51, "highest_NQR_line_MHz": 1.95}}}, "ground_state": {"method": "r²SCAN+rVV10", "program": "dft", "energy_above_hull_meV_per_atom": 0, "magnetic_order": "none"}, "notes_on_the_results": {"notes": ["By Löwdin's projections, Bi's p orbital along the axis of Vzz holds 0.55 electrons, and the two across it 0.49 each on average. These counts move charge from anions to cations, so they compare only between sites with like neighbours, and to about 0.03 electron. In our tests an imbalance of under 0.2 electron followed the gradient poorly.", "Where the asymmetry is near 1, Vzz's sign and axis say little.", "The remaining notes are on the crystal's structure and ground state.", "The ground state's band edges weren't searched for again with spin–orbit coupling, so its gap with that may be too wide."]}, "run_times": {"this_property": ["r²SCAN+rVV10 single point with electric field gradients (30 atoms, 108 k-points, 800 eV cutoff): 67 s on 16 vCPUs (AMD EPYC).", "r²SCAN+rVV10 single point (30 atoms, 108 k-points): 28 s on 16 vCPUs (AMD EPYC).", "Together these used 25 vCPU-minutes."]}}